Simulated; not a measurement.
{"formula": "Ba2Au2Sn", "space_group": "C2/c", "property": "relaxed structure and formation energy", "method": {"name": "r²SCAN", "program": "dft", "known_error": "On alloys and other crystals with few anions or none in our tests, it missed measured formation enthalpies by 0.05 eV per atom and volumes by 1.5% on average. Its competing phases and elements may have used any of our builds. Put on one zero, their energies agreed within 0.13 meV per atom in nine of ten, but about one magnetic run in fifty ended in another state."}, "notes": ["A learned potential took the relaxation's first steps, and DFT finished it. No distortion of lower symmetry was looked for, except any that an order of spins or orbitals brings, so the crystal may be unstable against one.", "The values with spin–orbit coupling rest on a further run, with no atom moved. All the others leave it out.", "The hull is built from a list of measured and predicted phases of these elements, in the same method. Most of those were relaxed by a learned potential and then loosely by DFT, which in a few left the potential's cell as it was.", "In our tests the cohesive energies of 22 transition metals missed by 0.4 eV per atom on average, and a compound carries its elements' errors in proportion.", "The states at the Fermi level are averaged over about 0.1 eV.", "The formation energy is relative to bcc Ba, fcc Au and grey Sn.", "r²SCAN puts grey tin, the reference for Sn, about 0.1 eV per atom too far below white tin, the metal (against the real difference in Mehl et al., arXiv:2010.07168). So a metal's formation energy can be about 0.1 eV too high for each Sn atom, as our fit to measured intermetallics also finds, with a wide scatter. That changes its energy above the hull only where elemental Sn is a competing phase."], "values": {"formation_energy_eV_per_atom": -0.79, "energy_above_hull_meV_per_atom": 38, "cohesive_energy_eV_per_atom": 3.63, "band_gap_eV": 0.0, "states_at_fermi_level_per_eV_per_atom": 0.2, "unenhanced_sommerfeld_coefficient_mJ_per_K2_per_mol_of_atoms": 0.46, "density_g_per_cm3": 8.64, "volume_Å3_per_atom": 30.27, "magnetic_order": "none", "formation_energy_with_spin_orbit_eV_per_atom": -0.787, "band_gap_with_spin_orbit_eV": 0.0, "states_at_fermi_level_with_spin_orbit_per_eV_per_atom": 0.2, "dimensions_of_bonding": 3, "is_polar": false, "nearest_neighbours_Å": {"Au–Au": 2.85, "Au–Sn": 2.9, "Ba–Au": 3.35}, "neighbours": {"Ba": "6 Au at 3.35 to 3.53 Å, 4 Sn at 3.72 to 3.83 Å and 5 Ba at 3.99 to 4.21 Å", "Au": "2 Au at 2.85 and 3.56 Å, 2 Sn at 2.90 and 3.17 Å and 6 Ba at 3.35 to 3.53 Å", "Sn": "4 Au (2 at 2.90 and 2 at 3.17 Å) and 8 Ba at 3.72 to 3.83 Å [distorted icosahedron]"}, "lowest_mixture_of_other_formulas": [{"formula": "BaAu2", "space_group": "P6/mmm", "share_of_atoms": 0.6, "formation_energy_eV_per_atom": -0.816, "structure_is_from": "the Materials Project"}, {"formula": "BaSn", "space_group": "Cmcm", "share_of_atoms": 0.4, "formation_energy_eV_per_atom": -0.846, "structure_is_from": "the Materials Project"}], "energy_above_that_mixture_meV_per_atom": 38}, "structure": {"cell": {"a": 11.145, "b": 6.258, "c": 9.025, "beta": 105.9}, "sites": [["Ba", "8f", 0.1493, 0.1469, 0.1489], ["Au", "8f", 0.1387, 0.3693, 0.4876], ["Sn", "4e", 0, 0.6572, 0.25]], "relaxed_in": "r²SCAN", "before_relaxation": {"source": "a calculated one from the Alexandria database", "space_group": "C2/c", "cell": {"a": 11.248, "b": 6.336, "c": 9.04, "beta": 105.53}, "sites": [["Ba", "8f", 0.1496, 0.1429, 0.1497], ["Au", "8f", 0.1374, 0.3687, 0.4898], ["Sn", "4e", 0, 0.6561, 0.25]]}}, "notes_on_the_results": {"notes": ["Another structure of this formula, one from Alexandria in space group Immm, lies 9 meV per atom below the crystal. That structure has a formation energy of −0.799 eV per atom and 30.6 Å³ per atom, and is listed with 5 atoms in its primitive cell. On its own mesh of k-points, that structure's gap is zero in r²SCAN.", "No lower state came from starting with parallel spins.", "It has no gap, as the valence and conduction bands overlap, by at least 0.67 eV.", "With spin–orbit coupling it has no gap, as the valence and conduction bands overlap by at least 0.65 eV. Without it there is none, as they overlap by at least 0.67 eV. The two overlaps come from different k-points, so a change in them needn't all be the coupling's."]}, "run_times": {"relaxation_and_ground_state": ["The learned potential PET-MAD, first guess at the structure, which DFT may not use (10 atoms): 12 s on 4 vCPUs (Intel Xeon).", "r²SCAN single point, 2 runs (10 atoms): 16 s (120 k-points, light settings) and 18 s (30 k-points, spin-polarised) on 4 vCPUs (AMD EPYC).", "r²SCAN single point, 3 runs (10 atoms): from 10 s (120 k-points, spin-polarised, light settings) to 14 s (300 k-points) on 16 vCPUs (AMD EPYC), summing to 34 s.", "r²SCAN relaxation (10 atoms, 144 k-points, 5 steps): 17 s on 16 vCPUs (AMD EPYC).", "r²SCAN single point with band energies, 3 runs (10 atoms, 192 k-points): from 10 s (bands at 15 k-points) to 29 s (bands at 232 k-points) on 16 vCPUs (AMD EPYC), summing to 51 s.", "r²SCAN single point with density of states (10 atoms, 75 k-points, 600-point k-mesh for the density of states): 14 s on 16 vCPUs (AMD EPYC).", "r²SCAN+SOC single point with density of states (10 atoms, 75 k-points, 600-point k-mesh for the density of states): 47 s on 16 vCPUs (AMD EPYC).", "r²SCAN+SOC single point with band energies (10 atoms, 75 k-points, bands at 13 k-points): 14 s on 16 vCPUs (AMD EPYC).", "Together these used 50 vCPU-minutes."]}}